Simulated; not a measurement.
{"formula": "MgNb2O6", "space_group": "P2_1/c", "property": "phonon spectrum", "method": {"name": "harmonic phonons by finite displacements in r²SCAN", "program": "The DFT code for the forces and phonopy 4.13 for the interpolation, with our own scripts for the force constants and sums", "known_error": "In our tests of r²SCAN on insulators without moments, the highest optical frequency at Γ, without any longitudinal shift, was typically 1.3% from the measured one (91 crystals) and the entropy at 298 K 1.2% (62), with nine in ten within about 6 and 4%, but one soft polar mode was 30% too low."}, "notes": ["The force constants are from frozen waves at 8 distinct wavevectors, on a superlattice that is at least 9 Å across.", "The LO–TO splitting is from Born charges and ε∞ found by perturbation theory with r²SCAN.", "The optical frequencies at Γ are without the shift of the longitudinal modes.", "On a superlattice under 10 Å across the displacements may be off by 5% or more, since it has few of the long waves on which they rest.", "The sums over the modes are given whether or not the crystal survives to each temperature, and leave out anharmonicity and thermal expansion.", "An instability between the calculated wavevectors could be missed, as could a weak one to a uniform strain.", "The Debye temperature is that of a Debye spectrum with the same mean frequency, and can lie far from the usual one, which rests on the sound waves.", "The dispersion's lines are in the reciprocal axes of the conventional cell, and run from Γ up to the wave that doubles the primitive cell. A point with * is interpolated, which is least sure for the lowest branches, and can make a real mode imaginary. At ζ = 0 the longitudinal modes have their shift for that direction. On a superlattice under 10 Å across, a low mode with * can be off by half or more, as one was in our test of HfVGe.", "Wavevectors q are in the reciprocal axes of the conventional cell.", "The remaining notes are on the crystal's structure and ground state.", "In a wide-gap oxide of Ti, V, Nb, Ta, Mo or W, the gap in r²SCAN is typically 0 to 15% below the measured edge of absorption, by our tests."], "values": {"has_imaginary_modes": false, "highest_frequency_cm-1": 876, "optical_frequencies_at_gamma_cm-1": [77, 110, 157, 167, 168, 187, 198, 213, 232, 234, 240, 248, 256, 264, 271, 272, 277, 293, 299, 316, 324, 336, 344, 352, 353, 374, 381, 387, 400, 422, 432, 437, 482, 484, 484, 488, 497, 517, 526, 553, 557, 560, 581, 632, 657, 665, 682, 705, 774, 843, 865], "highest_longitudinal_frequency_at_gamma_cm-1": 876, "frequencies_at_zone_boundary_cm-1": {"q = (0, 0, 1/2)": [52, 52, 80, 80, 124, 124, 168, 168, 191, 191, 213, 213, 242, 242, 244, 244, 264, 264, 274, 274, 320, 320, 332, 332, 336, 336, 352, 352, 391, 391, 406, 406, 442, 442, 472, 472, 486, 486, 491, 491, 527, 527, 551, 551, 594, 594, 666, 666, 689, 689, 782, 782, 865, 865], "q = (0, 1/2, 1/2)": [78, 78, 118, 118, 169, 169, 171, 171, 178, 178, 208, 208, 231, 231, 238, 238, 270, 270, 293, 293, 318, 318, 325, 325, 339, 339, 349, 349, 380, 380, 391, 391, 424, 424, 471, 471, 482, 482, 492, 492, 520, 520, 565, 565, 593, 593, 646, 646, 675, 675, 826, 826, 831, 831], "q = (1/2, 1/2, 1/2)": [90, 90, 120, 120, 143, 143, 155, 155, 168, 168, 213, 213, 233, 233, 271, 271, 281, 281, 298, 298, 300, 300, 321, 321, 351, 351, 353, 353, 380, 380, 393, 393, 423, 423, 431, 431, 465, 465, 503, 503, 532, 532, 561, 561, 586, 586, 660, 660, 669, 669, 818, 818, 822, 822], "q = (1/2, 1/2, 0)": [93, 93, 109, 109, 122, 122, 169, 169, 195, 195, 209, 209, 230, 230, 268, 268, 282, 282, 294, 294, 304, 304, 322, 322, 331, 331, 352, 352, 377, 377, 392, 392, 414, 414, 454, 454, 465, 465, 506, 506, 532, 532, 565, 565, 602, 602, 634, 634, 676, 676, 818, 818, 823, 823], "q = (0, 1/2, 0)": [96, 96, 125, 125, 151, 151, 161, 161, 180, 180, 198, 198, 227, 227, 257, 257, 263, 263, 302, 302, 316, 316, 328, 328, 341, 341, 366, 366, 384, 384, 388, 388, 411, 411, 466, 466, 484, 484, 489, 489, 521, 521, 565, 565, 596, 596, 644, 644, 677, 677, 818, 818, 841, 841], "q = (1/2, 0, 1/2)": [103, 103, 115, 115, 130, 130, 171, 171, 178, 178, 215, 215, 225, 225, 245, 245, 272, 272, 300, 300, 305, 305, 352, 352, 357, 357, 364, 364, 372, 372, 401, 401, 419, 419, 422, 422, 462, 462, 501, 501, 532, 532, 541, 541, 615, 615, 654, 654, 713, 713, 810, 810, 852, 852], "q = (1/2, 0, 0)": [108, 114, 114, 122, 133, 147, 154, 180, 184, 185, 206, 217, 219, 222, 243, 250, 252, 266, 291, 293, 295, 327, 343, 348, 355, 365, 367, 367, 370, 383, 393, 405, 406, 420, 424, 433, 451, 476, 498, 504, 533, 535, 539, 559, 561, 649, 660, 680, 680, 718, 809, 818, 834, 860]}, "dispersion_cm-1": {"(ζ, 0, 0)": {"ζ = 0": [0, 0, 0, 77, 110, 157, 168, 170, 187, 198, 213, 232, 236, 240, 256, 264, 271, 272, 277, 278, 299, 316, 316, 324, 344, 351, 353, 374, 379, 387, 400, 418, 422, 432, 437, 482, 484, 486, 488, 497, 526, 553, 557, 560, 571, 581, 657, 665, 682, 705, 774, 809, 865, 875], "ζ = 1/4*": [59, 71, 99, 108, 124, 143, 150, 180, 190, 191, 197, 213, 235, 247, 254, 254, 262, 267, 275, 290, 314, 318, 327, 337, 351, 355, 358, 370, 375, 387, 393, 408, 415, 428, 430, 450, 474, 479, 497, 503, 526, 537, 545, 559, 579, 618, 657, 663, 700, 703, 788, 809, 854, 869], "ζ = 1/2": [108, 114, 114, 122, 133, 147, 154, 180, 184, 185, 206, 217, 219, 222, 243, 250, 252, 266, 291, 293, 295, 327, 343, 348, 355, 365, 367, 367, 370, 383, 393, 405, 406, 420, 424, 433, 451, 476, 498, 504, 533, 535, 539, 559, 561, 649, 660, 680, 680, 718, 809, 818, 834, 860]}, "(0, ζ, 0)": {"ζ = 0": [0, 0, 0, 77, 110, 157, 167, 179, 187, 198, 214, 232, 234, 240, 248, 258, 264, 271, 273, 277, 293, 306, 324, 336, 344, 352, 352, 353, 374, 381, 400, 422, 424, 432, 437, 483, 484, 484, 488, 497, 517, 548, 557, 560, 581, 620, 632, 657, 682, 705, 753, 841, 843, 865], "ζ = 1/4*": [51, 67, 87, 110, 123, 152, 165, 178, 192, 193, 205, 209, 226, 232, 252, 265, 267, 268, 269, 293, 299, 320, 325, 335, 344, 344, 351, 356, 380, 384, 394, 407, 407, 444, 453, 470, 478, 487, 488, 496, 520, 531, 560, 562, 584, 612, 635, 657, 670, 696, 783, 837, 841, 852], "ζ = 1/2": [96, 96, 125, 125, 151, 151, 161, 161, 180, 180, 198, 198, 227, 227, 257, 257, 263, 263, 302, 302, 316, 316, 328, 328, 341, 341, 366, 366, 384, 384, 388, 388, 411, 411, 466, 466, 484, 484, 489, 489, 521, 521, 565, 565, 596, 596, 644, 644, 677, 677, 818, 818, 841, 841]}, "(0, 0, ζ)": {"ζ = 0": [0, 0, 0, 77, 110, 157, 167, 168, 187, 198, 213, 232, 240, 241, 250, 256, 264, 271, 272, 277, 299, 316, 318, 324, 344, 351, 353, 374, 381, 387, 392, 422, 432, 437, 456, 482, 484, 488, 497, 499, 517, 526, 553, 560, 581, 605, 657, 665, 682, 705, 774, 787, 865, 865], "ζ = 1/4*": [30, 38, 66, 74, 101, 156, 167, 168, 188, 194, 210, 228, 229, 240, 251, 256, 264, 265, 273, 274, 310, 317, 320, 329, 342, 344, 352, 366, 386, 389, 393, 417, 436, 445, 457, 481, 486, 487, 492, 496, 520, 529, 550, 557, 585, 602, 661, 665, 683, 700, 777, 786, 865, 865], "ζ = 1/2": [52, 52, 80, 80, 124, 124, 168, 168, 191, 191, 213, 213, 242, 242, 244, 244, 264, 264, 274, 274, 320, 320, 332, 332, 336, 336, 352, 352, 391, 391, 406, 406, 442, 442, 472, 472, 486, 486, 491, 491, 527, 527, 551, 551, 594, 594, 666, 666, 689, 689, 782, 782, 865, 865]}}, "density_of_states": {"bin_width_cm-1": 50, "percent_of_modes": [0, 4, 7, 8, 8, 10, 11, 10, 7, 7, 7, 5, 3, 5, 1, 1, 5, 1]}, "mean_frequency_cm-1": 392, "mean_frequency_by_element_cm-1": {"Mg": 328, "Nb": 245, "O": 451}, "debye_temperature_of_the_mean_frequency_K": 751, "widest_gap_cm-1": 33, "branch_groups": [{"branches": 50, "range_cm-1": [0, 720], "kinetic_energy_percent": {"O": 65, "Nb": 23, "Mg": 12}}, {"branches": 4, "range_cm-1": [753, 876], "kinetic_energy_percent": {"O": 92}}], "zero_point_energy_meV_per_atom": 72.8, "vibrational_free_energy_meV_per_atom": {"50 K": 73, "100 K": 72, "200 K": 65, "298 K": 51, "600 K": -27, "1000 K": -184}, "vibrational_entropy_J_per_K_mol_atoms": {"50 K": 0.8, "100 K": 3.4, "200 K": 10.4, "298 K": 16.8, "600 K": 31.5, "1000 K": 43.5}, "isochoric_heat_capacity_J_per_K_mol_atoms": {"50 K": 1.9, "100 K": 6.3, "200 K": 14.1, "298 K": 18.3, "600 K": 22.8, "1000 K": 24.1}, "isochoric_specific_heat_at_298_K_J_per_g_K": 0.539, "mean_on_site_force_constant_N_per_m": {"Mg": 183, "Nb": 492, "O": 226}, "rms_displacement_along_one_axis_at_298_K_Å": {"Mg": 0.083, "Nb": 0.066, "O": 0.078}, "rms_displacement_along_one_axis_at_0_K_Å": {"Mg": 0.052, "Nb": 0.033, "O": 0.054}, "rms_displacement_by_axis_at_298_K_Å": {"Mg": {"a": 0.063, "b": 0.101, "c": 0.073}, "Nb": {"a": 0.063, "b": 0.07, "c": 0.063}, "O": {"a": 0.073, "b": 0.082, "c": 0.078}}}, "measured": ["Measured on MgNb2O6 (Pbcn): highest zone-centre phonon 906.8 cm⁻¹ (powder, doped, Raman)."], "structure": {"cell": {"a": 5.229, "b": 4.779, "c": 9.949, "beta": 120.06}, "sites": [["Mg", "2a", 0, 0, 0], ["Nb", "4e", 0.3192, 0.0474, 0.8144], ["O", "4e", 0.0032, 0.2289, 0.1767], ["O", "4e", 0.3361, 0.1897, 0.9974], ["O", "4e", 0.3528, 0.7415, 0.6801]], "relaxed_in": "r²SCAN", "starting_structure": "a calculated one from the Alexandria database"}, "ground_state": {"method": "r²SCAN", "program": "dft", "energy_above_hull_meV_per_atom": 81, "magnetic_order": "none"}, "notes_on_the_results": {"notes": ["The zone's boundary is listed only where a wave doubles the cell. The softest mode there has 73% of its kinetic energy on Nb and 23% on O, and moves the atoms mostly along b. Nb moves furthest.", "The remaining notes are on the crystal's structure and ground state.", "The crystal lies 81 meV per atom above another structure of this formula, a measured one (COD 9012222) in space group Pbcn."]}, "run_times": {"this_property": ["r²SCAN single point (18 atoms, 96 k-points): 20 s on 4 vCPUs (AMD EPYC).", "r²SCAN single point, 131 runs: from 7 s (18 atoms, 96 k-points) to 30 s (36 atoms, 48 k-points) on 16 vCPUs (AMD EPYC), summing to 40 min.", "r²SCAN DFPT permittivity and Born charges with their ground state (18 atoms, 48 k-points, further k-points of its own for the field's response): 12 s on 16 vCPUs (AMD EPYC).", "phonopy, phonon spectrum and thermal properties from given force constants (18 atoms): 4 s on 4 vCPUs (AMD EPYC).", "phonopy, phonon density of states from given force constants (18 atoms): 3 s on 4 vCPUs (AMD EPYC).", "phonopy, phonon dispersion from given force constants (18 atoms): 2 s on 4 vCPUs (AMD EPYC).", "Together these used 11 vCPU-hours."]}}